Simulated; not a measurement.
{"formula": "BaSr2F6", "space_group": "I4/mmm", "property": "point defect", "of": {"defect": "Y on Sr's site"}, "method": {"name": "HSE06 supercell at one k-point, with the atoms held where r²SCAN left them after a search in PBEsol, and corrected for its size", "program": "VASP 6.6.1, with our DFT code for the band gap and the permittivities, and pydefect 0.10.1 for the correction"}, "notes": ["Each charge's spin was chosen at a k-point that splits degenerate levels, and in PBEsol unless another came close there, so a higher one may be the true one. Only the nearest neighbours are listed, so longer bonds may be left out.", "The remaining notes are on the crystal's structure and ground state.", "The gap of a halide in r²SCAN is typically 25 to 35% too narrow, by our tests."], "caution": "Some of these results are doubtful; see the notes after them.", "values": {"host_band_gap_eV": 8.66, "stable_charges": null, "transition_levels": [{"charges": "+1/-1", "above_valence_band_eV": null, "below_conduction_band_eV": null}]}, "structure": {"cell": {"a": 4.177, "c": 17.895}, "sites": [["Ba", "2a", 0, 0, 0], ["Sr", "4e", 0, 0, 0.3295], ["F", "4d", 0, 0.5, 0.25], ["F", "8g", 0, 0.5, 0.0904]], "relaxed_in": "r²SCAN", "starting_structure": "a calculated one from the Alexandria database"}, "ground_state": {"method": "r²SCAN", "program": "our DFT code", "energy_above_hull_meV_per_atom": 14, "magnetic_order": "none"}, "notes_on_the_results": {"notes": ["Charges from +1 to −3 were calculated, in a supercell of 81 atoms whose images lie 12.5 Å apart. There, at one mean-value k-point, away from Γ, VASP relaxed 17 defect structures with PBEsol, and then, with r²SCAN, the best at each charge that the defect held. A relaxation stops, often at its first step in the second functional, once it is predicted to gain under 4 meV more in the first or 8 meV in the second, and that gain is counted. One that runs out of steps may have up to 50 meV left. The size correction (after Kumagai and Oba) uses a static permittivity of 7.1.", "VASP then ran HSE06 on three of the defect's structures and on the perfect cell, with the atoms held. Those are the states that were stable in r²SCAN or might become so, and the hybrid hasn't tested any other charge. The valence-band top is the perfect cell's highest level, moved by r²SCAN's step from its k-point to the true top, and the gap of 8.7 eV is HSE06's by our DFT code.", "The study in r²SCAN has these doubts. At a charge of −1, but for the move of the conduction-band bottom to HSE06's, electrons are bound hardly more deeply than in the perfect crystal, if at all, and may lie on the host. So that charge isn't counted. Whether a charge more negative than 0 is stable isn't known, since that turns on an energy that this method can't give. The hybrid ran only on its structures, so a level beside a charge of −1 isn't settled here either.", "As the Fermi level rises through the gap, the defect's charge seems to go from +1 to −1. (+1/−1) isn't settled: at a charge of 0, the search for a trapped electron found only one that has at most a quarter of its orbital on any one atom, and whose depth this method can't give. Such a carrier can still be a small polaron that one atom shares with its neighbours. By r²SCAN or r²SCAN+rVV10, with the self-interaction taken out, most that we examined had over two thirds of their orbital on seven atoms. Whatever that state's energy, the charges +1 and −1 cross 8.24 eV above the valence-band top and 0.42 eV below the conduction-band bottom, so the donor level is at least that deep. The charge of −1 may not be stable at all, since the state at a charge of 0 may lie lower.", "Counting from the valence-band top, the study from r²SCAN's energies, in the same gap, has (+1/−1) unsettled at 8.09 eV. Not all of that study's levels are settled.", "At a charge of +1, it has 8 F at 2.32 Å, where Sr had 8 F at 2.53 Å. At a charge of −1, with two unpaired electrons and 51% of the atoms' spin on three Ba and one Y, it has 8 F at 2.23 to 2.40 Å, where Sr had 8 F at 2.53 Å.", "HSE06 often makes so wide a gap too narrow, by a few tenths of an eV or, in the widest, by over 2 eV, so levels may lie further from one edge or both than is given, and one just inside the true gap may be missed."], "on_the_method": {"known_error": "Twenty donors' levels were 0.13 eV from measured ones on average, but the eight deeper than 0.1 eV were 0.3 off and the worst 1.2."}}, "run_times": {"this_property": ["Our DFT code, r²SCAN single point (9 atoms, 64 k-points): 6 s on 4 vCPUs (AMD EPYC).", "Our DFT code, HSE06 single point with band energies (9 atoms, 75 k-points, bands at 4 k-points): 39 s on 16 vCPUs (AMD EPYC).", "Our DFT code, r²SCAN single point with band energies (9 atoms, 147 k-points, bands at 4 k-points): 7 s on 4 vCPUs (AMD EPYC).", "Our DFT code, r²SCAN DFPT Γ-point phonons, permittivity and Born charges with their ground state (9 atoms, 64 k-points, further k-points of its own for the field's response): 15 s on 16 vCPUs (AMD EPYC).", "pydefect, finite-size charge corrections, 28 runs: 2 to 4 s each on 4 vCPUs, summing to 70 s.", "Its runs, timed or not, include those on the perfect crystal, and the semilocal search for the defect's structures."]}}